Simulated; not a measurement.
{"formula": "VPd2", "space_group": "Immm", "property": "electric field gradients and quadrupole couplings", "method": {"name": "r²SCAN", "program": "dft", "known_error": "In our tests on 74 crystals, none a known magnet or with a U, 83 quadrupole couplings lay typically 10% from the measured ones, but small ones can be far off, and in four salts with nearly degenerate d orbitals Fe's Mössbauer splittings were mostly 1.6 to 3 times too large."}, "notes": ["The gradients are for atoms at rest. Vzz is the tensor's principal value of largest size. A coupling is the size of eQVzz/h, for the isotope's tabulated quadrupole moment Q (Stone, IAEA, INDC(NDS)-0833, 2021).", "The gradients are those of the magnetic state, whose order, uneven filling of the orbitals or slight distortion can give a site a gradient or an asymmetry that the structure's symmetry forbids. Where it makes a site's atoms differ, the largest is given. An NQR line leaves out the hyperfine field of that order, which would split it.", "The remaining notes are on the crystal's structure and ground state.", "r²SCAN can give a metal moments that are too large, or that the real one lacks, and can choose the wrong order.", "r²SCAN's large moments on V made several metals' volumes over 5% too large in our tests."], "caution": "The crystal's structure or ground state is in some doubt; see the notes after the results.", "values": {"sites": {"V": {"Vzz_1e21_V_per_m2": 2.61, "asymmetry": 0.68, "Vzz_axis": "along c (towards a neighbouring Pd)", "isotope": "51V", "quadrupole_coupling_size_MHz": 3.29, "highest_NQR_line_MHz": 0.67}, "Pd": {"Vzz_1e21_V_per_m2": null}}}, "structure": {"cell": {"a": 2.746, "b": 3.805, "c": 8.282}, "sites": [["V", "2a", 0, 0, 0], ["Pd", "4i", 0, 0, 0.3367]], "relaxed_in": "r²SCAN", "starting_structure": "a measured one from the Crystallography Open Database"}, "ground_state": {"method": "r²SCAN", "program": "dft", "energy_above_hull_meV_per_atom": 0, "magnetic_order": "antiferromagnetic"}, "notes_on_the_results": {"notes": ["In 10²¹ V/m², Vzz comes out as +4.38 (asymmetry 0.30) at Pd. That isn't given as a value, since it's what is left of large parts that cancel, on which our codes have disagreed.", "By Löwdin's projections, V's d orbitals hold 3.76 electrons, and dxy + dx²−y² − (dxz + dyz)/2 − dz² is +0.21, with z along the axis of Vzz. These counts move charge from anions to cations, so they compare only between sites with like neighbours, and to about 0.03 electron. A positive imbalance makes Vzz more positive, but uneven p orbitals, which aren't counted, often outweigh it.", "The remaining notes are on the crystal's structure and ground state.", "Learned potentials relaxed some other structures of this formula and put them higher, and DFT didn't calculate them, so one may still be lower.", "In its magnetic order, a distortion strains the crystal by up to 0.3%, which is averaged out in the structure that is given."]}, "run_times": {"this_property": ["r²SCAN single point with electric field gradients, 2 runs (6 atoms, spin-polarised): 41 s (2,304 k-points) and 48 s (4,500 k-points) on 16 vCPUs (AMD EPYC).", "r²SCAN single point (6 atoms, 972 k-points, spin-polarised): 47 s on 16 vCPUs (AMD EPYC).", "Together these used 36 vCPU-minutes."]}}